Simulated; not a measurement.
{"formula": "TaMoS4", "space_group": "Cm", "property": "band gap", "method": {"name": "HSE06, without phonons or spin–orbit coupling", "program": "dft", "known_error": "We have no test on such magnets, and in our tests on 44 magnetic insulators of 3d metals HSE06 missed the measured gap by 0.7 eV on average."}, "notes": ["Whether the gap is direct is judged in the zone of the magnetic cell, which is twice as large as the crystal's primitive cell and folds its bands.", "HSE06 with spin–orbit coupling isn't set up here for magnets.", "Spin–orbit coupling, which is left out, may change this gap.", "An atomic sphere holds only a third to three quarters of a 4d or 5d ion's spin.", "The remaining notes are on the crystal's structure and ground state.", "r²SCAN+rVV10 can choose the wrong magnetic order, or give one to a crystal that really has none."], "caution": "Some of these results are doubtful; see the notes after them.", "structure": {"cell": {"a": 12.321, "b": 3.263, "c": 5.657, "beta": 98.88}, "sites": [["Ta", "2a", 0, 0, 0], ["Mo", "2a", 0.5001, 0, 0.4912], ["S", "2a", 0.1255, 0, 0.7007], ["S", "2a", 0.372, 0, 0.121], ["S", "2a", 0.6284, 0, 0.2073], ["S", "2a", 0.875, 0, 0.6165]], "relaxed_in": "r²SCAN+rVV10", "starting_structure": "a calculated one from the Alexandria database"}, "values": {"band_gap_eV": 0.61, "gap_type": "indirect", "least_direct_gap_eV": 0.75, "band_gap_with_spin_orbit_eV": null, "sizes_of_the_largest_moments_within_atomic_spheres_μB": {"Mo": 0.4}}, "ground_state": {"method": "r²SCAN+rVV10", "program": "dft", "energy_above_hull_meV_per_atom": 9, "band_gap_eV": 0.13, "band_gap_with_spin_orbit_eV": 0.0, "magnetic_order": "antiferromagnetic"}, "notes_on_the_results": {"notes": ["HSE06 can hold up moments and open a false gap in a compound of a 4d or 5d metal that is really a metal, as many ruthenates and molybdates are."]}, "run_times": {"this_property": ["HSE06 single point with band energies, 5 runs (12 atoms, 36 k-points, spin-polarised): from 57 s (bands at 14 k-points) to 73 s (bands at 13 k-points) on 16 vCPUs (AMD EPYC), summing to 5.2 min.", "PBEsol+U single point, 2 runs (12 atoms, 18 k-points, spin-polarised): 10 to 11 s each on 4 vCPUs (AMD EPYC).", "PBEsol+U search for the lowest filling of the orbitals (12 atoms, 18 k-points, spin-polarised, light settings): 27 s on 4 vCPUs (AMD EPYC).", "Together these used 87 vCPU-minutes."]}}